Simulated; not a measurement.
{"reaction": "LaCl3(OH2) → LaCl3 + H2O", "what": "Loss of OH2 from aquatrichlorolanthanum as a neutral molecule, in the gas", "ligands": {"OH2": "aqua"}, "about": "Each species is calculated as one uncharged molecule in vacuum, in its lowest form found, whatever its form in a real solid, liquid or vapour. Molecules are chosen to fill series, and some have never been made.", "series": ["Loss of OH2 from MCl3(OH2) as a neutral molecule, in the gas", "Loss of L from LaCl3L as a neutral molecule, in the gas"], "method": {"program": "The DFT code, in Gaussian basis sets, with all electrons and scalar relativity (X2C).", "structures": "Shapes, conformers and spins were searched with the learned potential OrbMol-v2. The lowest few of each spin were then relaxed in PBE0-D3(BJ), which also gave the harmonic vibrations. That used x2c-TZVPPall on C and H, and the energies' basis on other atoms.", "energies": "Single points on those structures, each with a search for lower electronic states, in x2c-TZVPPall (quadruple zeta from K on) with added diffuse functions, and with no counterpoise correction. Open shells are unrestricted, and so is a singlet where that lowers it. Each species has the spin that is lowest in ωB97M-V, which is the main method. ωB97M(2) is a double hybrid.", "CCSD(T)": "On restricted Hartree–Fock orbitals, in x2c-TZVPPall, plus MP2's change on going to x2c-QZVPPall with added diffuse functions. Hf to Hg instead have cc-pwCVTZ-PP and cc-pwCVQZ-PP, with core potentials. The valence is correlated, with any shells just under it, and the rest is frozen. It isn't extrapolated to a complete basis.", "thermal_terms": "An ideal gas at 1 bar, of rigid rotors with PBE0-D3(BJ)'s unscaled harmonic vibrations. The entropy of modes under about 100 cm⁻¹ is damped by Grimme's formula. Only one conformer counts, so entropies and free energies of floppy molecules are rough. All the methods share these terms, and the spin–orbit shift.", "charges_and_bond_orders": "Intrinsic charges and spin populations come from the DFT code's own form of intrinsic atomic orbitals, and bond orders are Wiberg–Mayer indices in similar orbitals.", "spin_orbit_coupling": "Its shift is that of self-consistent two-component PBE0, in a triple-zeta basis with spin–orbit core potentials on heavy atoms. A light degenerate radical has its first-order lowering instead, and a free F, Cl or Br atom has its hydride's shift plus that lowering (an atom's from the DFT code's built-in PBE atom)."}, "check_against_measurements": "This reaction counts as unchecked, as the check had too few cases like it. On 25 measured binding enthalpies of neutral ligands (mostly CO on transition metals, and amines and ethers on group 13), ωB97M-V is off by a mean of 13 kJ/mol (12%), and misses the marks that were set beforehand.", "check_of_the_search": "Of 139 random reactions that were searched again, with 2.5 times the effort and other random starts, 0 of 263 species and 2 of 32 saddles came out over 4 kJ/mol lower. The largest fall in a barrier was 41 kJ/mol (13%). The reaction enthalpies moved by a mean of 0.1 kJ/mol (0.04%). That leaves out 1 whose repeat hadn't ended.", "products_less_reactants": {"enthalpy_at_298_K_kJ_per_mol": {"ωB97M-V": 95.9, "PBE0-D3(BJ)": 91.6, "r²SCAN-D4": 92.0, "ωB97M(2)": 96.5, "CCSD(T)": 95.8}, "agreement": "The 5 values agree on its sign. They span 5 kJ/mol, or 5% of ωB97M-V's.", "its_parts_kJ_per_mol": {"ωB97M-V electronic energy": 102.4, "spin–orbit shift": -0.1, "PBE0-D3(BJ) zero-point energy": -8.0, "heating to 298 K": 1.6}, "PBE0-D3(BJ)_entropy_at_298_K_J_per_mol_K": 126, "ωB97M-V_Gibbs_energy_at_1_bar_kJ_per_mol": {"298 K": 58, "500 K": 31, "700 K": 5}, "D3(BJ)_dispersion's_part_of_PBE0's_value_kJ_per_mol": 6.3}, "the_broken_bond_in_PBE0-D3(BJ)": {"ligand": "OH2", "distances_Å": {"La–O": 2.537}, "bond_order": 0.33, "relaxed_force_constant_N_per_m": 63, "ligand's_intrinsic_charge_e": 0.15, "ligand's_Bader_charge_e": 0.05, "electronic_energy_to_part_the_unrelaxed_fragments_kJ_per_mol": 100, "their_relaxation_afterwards_kJ_per_mol": {"the rest": -2, "the ligand": 0}}, "ceilings_on_the_rate": {"method": "A rough ceiling, as no path was searched: the equilibrium constant, times the rate at which the two products would rejoin if every collision of hard spheres 5 Å across did so, and at most kT/h. A barrier to rejoining, a change of spin or the need to line up makes the real rate lower, perhaps by powers of ten. It's the forward rate alone, in the high-pressure limit, so a small molecule at a reactor's pressure can be far slower, and a surface far faster. The rates aren't checked against measurements, and an error of 10 kJ/mol changes one 8-fold at 300 °C. The methods share their entropies, whose error can be tenfold too, and isn't in the spread.", "200 °C": {"log10_of_the_rate_per_s": {"ωB97M-V": 6.1, "PBE0-D3(BJ)": 6.6, "r²SCAN-D4": 6.5, "ωB97M(2)": 6.0, "CCSD(T)": 6.1}, "spread_across_methods_in_powers_of_ten": 0.5, "in_ωB97M-V": {"set_by": "the products' parting", "ΔH_kJ_per_mol": 94, "log10_of_the_prefactor_of_exp(−ΔH/RT)_per_s": 16.5}}, "300 °C": {"log10_of_the_rate_per_s": {"ωB97M-V": 7.9, "PBE0-D3(BJ)": 8.3, "r²SCAN-D4": 8.3, "ωB97M(2)": 7.9, "CCSD(T)": 8.0}, "spread_across_methods_in_powers_of_ten": 0.4, "in_ωB97M-V": {"set_by": "the products' parting", "ΔH_kJ_per_mol": 92, "log10_of_the_prefactor_of_exp(−ΔH/RT)_per_s": 16.4}}, "400 °C": {"log10_of_the_rate_per_s": {"ωB97M-V": 9.2, "PBE0-D3(BJ)": 9.5, "r²SCAN-D4": 9.5, "ωB97M(2)": 9.2, "CCSD(T)": 9.2}, "spread_across_methods_in_powers_of_ten": 0.4, "in_ωB97M-V": {"set_by": "the products' parting", "ΔH_kJ_per_mol": 91, "log10_of_the_prefactor_of_exp(−ΔH/RT)_per_s": 16.3}}}, "species": [{"species": "LaCl3(OH2)", "name": "aquatrichlorolanthanum", "formula": "H2Cl3LaO", "spin": "singlet", "starts_relaxed": {"by the learned potential": 40, "by DFT, until clearly higher": 6}, "in_PBE0-D3(BJ)": {"bonds_to_the_centre": [{"ligand": "Cl", "count": 1, "distances_Å": {"La–Cl": 2.59}, "bond_order": 0.97, "relaxed_force_constant_N_per_m": 157, "ligand's_intrinsic_charge_e": -0.42}, {"ligand": "Cl", "count": 2, "distances_Å": {"La–Cl": 2.61}, "bond_order": 0.92, "relaxed_force_constant_N_per_m": 99, "ligand's_intrinsic_charge_e": -0.45}, {"ligand": "OH2", "count": 1, "distances_Å": {"La–O": 2.537}, "bond_order": 0.33, "relaxed_force_constant_N_per_m": 63, "ligand's_intrinsic_charge_e": 0.15}], "angles_degrees": {"Cl–La–Cl": [119, 120], "Cl–La–O": [81, 113]}, "centre's_charge_e": {"intrinsic": 1.17, "Bader": 2.13}, "dipole_moment_D": 3.15, "highest_filled_level_eV": -8.6, "orbital_gap_eV": 6.81, "zero_point_energy_kJ_per_mol": 71.3, "entropy_at_298_K_J_per_mol_K": 420, "strongest_harmonic_infrared_bands_[cm⁻¹,km/mol]": [[304, 131], [314, 146], [403, 302], [1626, 101], [3898, 133]], "atoms_Å": "La 0.000 0.000 0.000; Cl 2.218 -1.274 0.406; Cl -0.055 2.062 -1.600; Cl -2.236 -0.906 0.996; O -0.416 1.815 1.723; H -1.232 1.665 2.212; H -0.484 2.685 1.317"}}, {"species": "LaCl3", "name": "lanthanum trichloride", "formula": "Cl3La", "spin": "singlet", "starts_relaxed": {"by the learned potential": 16, "by DFT, until clearly higher": 3}, "in_PBE0-D3(BJ)": {"bonds_to_the_centre": [{"ligand": "Cl", "count": 3, "distances_Å": {"La–Cl": 2.573}, "bond_order": 1.01, "relaxed_force_constant_N_per_m": 160, "ligand's_intrinsic_charge_e": -0.4}], "angles_degrees": {"Cl–La–Cl": [119]}, "centre's_charge_e": {"intrinsic": 1.2, "Bader": 2.11}, "dipole_moment_D": 1.69, "highest_filled_level_eV": -8.9, "orbital_gap_eV": 6.33, "zero_point_energy_kJ_per_mol": 6.7, "entropy_at_298_K_J_per_mol_K": 358, "strongest_harmonic_infrared_bands_[cm⁻¹,km/mol]": [[311, 1], [326, 297]], "atoms_Å": "La 0.000 0.000 0.000; Cl 1.425 -1.490 -1.539; Cl 0.240 2.557 -0.159; Cl -1.061 -1.029 2.106"}}, {"species": "H2O", "name": "water", "formula": "H2O", "smiles": "O", "spin": "singlet"}], "run_times": ["search over shapes, conformers and spins, with the learned potential OrbMol-v2, 3 runs (3 to 7 atoms): 13 to 46 s each on 4 vCPUs (AMD EPYC).", "PBE0-D3(BJ) relaxations and vibrations, in the DFT code, 3 runs (3 to 7 atoms): 7 to 1,203 s each on 4 vCPUs (AMD EPYC).", "single points in four functionals, with PBE0's charges and bond orders, in the DFT code, 3 runs (3 to 7 atoms): 13 to 198 s each on 4 vCPUs (AMD EPYC, Intel Xeon).", "PBE0 single points without and with spin–orbit coupling, in the DFT code, 3 runs (3 to 7 atoms): 3 to 14 s each on 4 vCPUs (AMD EPYC).", "CCSD(T) in a triple-zeta basis, and MP2 in a quadruple-zeta one, in the DFT code (7 atoms): 64 s on 16 vCPUs (AMD EPYC).", "CCSD(T) in a triple-zeta basis, and MP2 in a quadruple-zeta one, in the DFT code (4 atoms): 38 s on 8 vCPUs (AMD EPYC).", "CCSD(T) in a triple-zeta basis, and MP2 in a quadruple-zeta one, in the DFT code (3 atoms): 3 s on 4 vCPUs (AMD EPYC).", "PBE0-D3(BJ) single points of the two unrelaxed fragments, in the DFT code (4 atoms): 14 s on 4 vCPUs (AMD EPYC)."]}